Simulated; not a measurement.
{"formula": "SmAlO3", "space_group": "Pnma", "property": "the elastic constants, and the bulk, shear and Young's moduli", "method": {"name": "small strains, starting from the crystal as relaxed in BEEF-vdW", "program": "VASP 6.6.1", "run_in": "BEEF-vdW", "as_run": ["VASP strained the relaxed crystal, in BEEF-vdW."], "in_general": "The cell is strained slightly along each independent direction, its atoms are relaxed, and the elastic constants are read from the stresses, in the ground state's own method and magnetic order. The moduli are Hill's means for a dense polycrystal at 0 K. They say how a perfect crystal gives at first, and nothing of when it yields or breaks. Our DFT code, VASP or ABINIT gives the forces and stresses, and our own scripts fit the constants to them. Outside our DFT code they also relax the atoms, and they correct VASP's stress for its cutoff.", "caveats": ["Our PAW files hold the 4f electrons of Sm in the core, as those of a trivalent ion, so its 4f moments and levels are left out unless a method treats that shell by name."]}, "notes": ["VASP strained the relaxed crystal, in BEEF-vdW."], "structure": {"cell": {"a": 5.363, "b": 7.557, "c": 5.333}, "sites": [["Sm", "4c", 0.0332, 0.25, 0.4921], ["Al", "4a", 0, 0, 0], ["O", "4c", 0.4875, 0.25, 0.5704], ["O", "8d", 0.2193, 0.5376, 0.7201]], "relaxed_in": "BEEF-vdW", "starting_structure": "a measured one from the Crystallography Open Database"}, "values": {"bulk_modulus_in_GPa": 178, "shear_modulus_in_GPa": 111, "Young's_modulus_in_GPa": 277}, "notes_on_the_results": {"notes": ["Elastic constants in GPa (atoms relaxed under strains of about 1%, x along a and y in the plane of a and b): C₁₁ = 274, C₁₂ = 103, C₁₃ = 99.5, C₂₂ = 301, C₂₃ = 138, C₃₃ = 363, C₄₄ = 137, C₅₅ = 90.3, C₆₆ = 144.", "A polycrystal, by Hill's mean: bulk modulus 178 GPa, shear modulus 111 GPa, Young's modulus 277 GPa, Poisson's ratio 0.24."]}, "run_times": {"this_calculation": ["The learned potential PET-OMat, finite-difference Hessian to precondition DFT's relaxation, 7 runs (20 atoms): 10 to 17 s each on 4 vCPUs (Intel Xeon), summing to 99 s.", "VASP, BEEF-vdW relaxation in a fixed cell for the elastic constants, 7 runs (20 atoms, 96 k-points): from 1.9 min (2 steps) to 3.9 min (3 steps) on 32 vCPUs, summing to 19 min.", "Together these used 10 vCPU-hours."]}}